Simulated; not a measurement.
{"formula": "CaW2O6", "space_group": "Pmn2_1", "property": "surface energy and work function", "of": {"face": "(0 0 1)", "terminations": ["2 O, with O at 1.01 Å beneath it as cut", "2 O, with O at 0.94 Å beneath it as cut"]}, "method": {"name": "r²SCAN on a slab", "program": "dft", "known_error": "In our r²SCAN tests, work functions were 0.2 eV too low on average and up to 0.7 (37 faces of 16 crystals), and five elements' mean surface energies within 21% of measurement; compounds' are untested."}, "notes": ["The surface stress is rough: in our test on one face of a metal, it went from 0.8 to 1.9 N/m with the mesh and the thickness.", "The cut breaks 9.6 Ca–O (2.48 to 2.93 Å) and 9.6 W–O (1.94 Å) bonds per nm², for the two new faces together.", "The slab's two sides differ, so its energy and stress are their means, and any pair of numbers is in the order of the terminations.", "The slab's atoms weren't shaken in DFT, so any distortion that orders the orbitals at the face may have been missed. In our tests with a U on six faces whose ions have a choice of orbitals, shaking lowered two surface energies, by 12 and 23%.", "The slab is bare and stoichiometric. A learned potential (PET-OMat) chose its cut and starting positions, from which r²SCAN relaxed it, with its middle held. A reconstruction may have been missed, and no other thickness was tried.", "The values leave out spin–orbit coupling."], "caution": "Some of these results are doubtful; see the notes after them.", "values": {"mean_surface_energy_J_per_m2": 1.51, "work_function_eV": [3.94, 4.06], "mean_tensile_surface_stress_averaged_over_directions_N_per_m": 0.5, "outer_atoms_move_out_from_slab_middle_A": [{"O": -0.07}, {"O": -0.1}]}, "structure": {"cell": {"a": 7.701, "b": 5.431, "c": 5.408}, "sites": [["Ca", "2a", 0, 0.2257, 0], ["W", "4b", 0.2499, 0.7481, 0.0007], ["O", "2a", 0, 0.256, 0.4584], ["O", "2a", 0, 0.7554, 0.0351], ["O", "4b", 0.2277, 0.4659, 0.7851], ["O", "4b", 0.2335, 0.9708, 0.7212]], "relaxed_in": "r²SCAN", "starting_structure": "a calculated one from the Materials Project", "slab": {"atoms": 36, "thickness_A": 10.8, "surface_cell": {"a": 5.43, "b": 7.7, "gamma": 90.0}}}, "ground_state": {"method": "r²SCAN", "program": "dft", "energy_above_hull_meV_per_atom": 70, "magnetic_order": "none"}, "notes_on_the_results": {"notes": ["In r²SCAN+U (U = 3 eV on W) the crystal has a gap of 0.41 eV. Here it's relaxed and cut without the U, which our slabs keep only for closed shells, or for magnets with a clear gap. The slab's d or f electrons may still have settled in other orbitals than the crystal's, which isn't checked directly.", "The remaining notes are on the crystal's structure and ground state.", "The crystal's relaxation began in space group P1 with 18 atoms in the primitive cell, and ended within 0.03 Å of the higher symmetry of space group Pmn2_1."]}, "run_times": {"this_property": ["The learned potential PET-OMat, first guess at the structure, which DFT may not use (18 atoms): 9 s on 4 vCPUs (AMD EPYC).", "The learned potential PET-OMat, screening and relaxations of candidate slabs, 3 runs (at most 112 atoms): from 2.3 min (1 face) to 9.4 min (12 faces) on 16 vCPUs (AMD EPYC), summing to 16 min.", "r²SCAN relaxation in a fixed cell, 4 runs (cell with vacuum): from 48 s (36 atoms, 35 k-points, 7 steps) to 7.2 min (72 atoms, 21 k-points, 8 steps) on 16 vCPUs, summing to 12 min.", "r²SCAN single point, 8 runs: from 40 s (18 atoms, 900 k-points) to 4.7 min (72 atoms, 50 k-points, cell with vacuum) on 16 vCPUs (Intel Xeon), summing to 16 min.", "Together these used 12 vCPU-hours.", "These runs were for 4 cuts of its faces together."]}}